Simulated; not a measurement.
{"formula": "Ca6AlSb2", "space_group": "P-62m", "property": "Mössbauer parameters", "of": {"nucleus": "121Sb"}, "method": {"name": "r²SCAN+rVV10", "program": "dft", "known_error": "In our tests its isomer shifts missed 16 measured ones by 0.5 mm/s on average, and its quadrupole couplings missed 83 measured ones of various elements, three of them Sb's, by 10% in the median."}, "notes": ["The parameters are for atoms at rest. Velocities are for the γ ray of 37.13 keV. The coupling is eQVzz, for the ground level's tabulated quadrupole moment Q of −543 mb (Stone, IAEA, INDC(NDS)-0833, 2021).", "The hyperfine field rests on the calculated magnetic order, leaves out its orbital and dipolar parts, and isn't given as a value. At Sb in Pd₂MnSb it was 15% too large (Phys. Rev. C 13, OSTI 7362589).", "The isomer shift is against InSb, from the density at the nucleus by a straight line that is fitted to the measured shifts of 16 sites. In our tests that line put InSb itself at +0.47 mm/s, and not at zero. How well it ranks similar crystals hasn't been tested.", "Spin–orbit coupling is left out, which can move the gradients at and beside Sb. In our tests it moved some heavy elements' by next to nothing, and Bi's in Bi₂Se₃ by over half.", "The gradients are those of the magnetic state, whose order, uneven filling of the orbitals or slight distortion can give a site a gradient or an asymmetry that the structure's symmetry forbids."], "caution": "The crystal's structure or ground state is in some doubt; see the notes after the results.", "structure": {"cell": {"a": 8.218, "c": 4.81}, "sites": [["Ca", "3f", 0.4116, 0, 0], ["Ca", "3g", 0.7497, 0, 0.5], ["Al", "1a", 0, 0, 0], ["Sb", "2d", "1/3", "2/3", 0.5]], "relaxed_in": "r²SCAN+rVV10", "starting_structure": "a calculated one from the Alexandria database"}, "values": {"sites": {"Sb": {"isomer_shift_mm_per_s": 1.43, "quadrupole_coupling_mm_per_s": -2.28, "Vzz_1e21_V_per_m2": 5.21, "asymmetry": 0, "Vzz_axis": "along c", "contact_hyperfine_field_T": null}}}, "ground_state": {"method": "r²SCAN+rVV10", "program": "dft", "energy_above_hull_meV_per_atom": 30, "magnetic_order": "ferromagnetic", "kind_of_order_is_decided_in_this_method": false}, "notes_on_the_results": {"notes": ["At Sb the calculation gives a contact hyperfine field of +2.5 T, counted as positive along the crystal's net spin moment.", "By Löwdin's projections, Sb's valence shell holds 1.58 s and 4.28 p electrons, of which the p orbital along the axis of Vzz holds 1.42 electrons, and the two across it 1.43 each on average. These counts move charge from anions to cations, so they compare only between sites with like neighbours, and to about 0.03 electron. In our tests an imbalance of under 0.2 electron followed the gradient poorly. In a few test crystals an s electron was worth about −19 mm/s of shift, and a p electron +1.", "The remaining notes are on the crystal's structure and ground state.", "The magnetic order is undecided, since a rougher run with opposed spins, which are slight within the atomic spheres, ended near or below parallel spins and wasn't followed up. DFT often gives a metal weak moments that the real one lacks, so this one's may not be real."]}, "run_times": {"this_property": ["r²SCAN+rVV10 single point with electric field gradients, 2 runs (9 atoms, spin-polarised): 57 s (832 k-points) and 89 s (1,700 k-points) on 16 vCPUs (AMD EPYC).", "r²SCAN+rVV10 single point (9 atoms, 360 k-points, spin-polarised): 48 s on 16 vCPUs (AMD EPYC).", "Together these used 52 vCPU-minutes."]}}